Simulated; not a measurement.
{"formula": "Ca4BiAsBr2", "space_group": "P2/m", "property": "refractive index and optical absorption", "method": {"name": "r²SCAN+rVV10 by independent particles, moved to HSE06's gap, without excitons, local fields, phonons or spin–orbit coupling", "program": "dft", "known_error": "In our tests on 54 crystals with direct gaps over 1.2 eV, it missed the refractive index measured below the gap by 3% on average, while Abbe numbers were about a quarter too high, and absorption near the edge was often only half the measured."}, "notes": ["If p, d or f levels of Bi form a band edge, spin–orbit coupling mixes them, which can brighten a weak or forbidden transition, though not one that parity forbids, and can shrink the spread between polarisations.", "The onsets share the error of HSE06's gap. In our tests on 56 compounds of Tl, Pb or Bi, HSE06 without spin–orbit coupling missed the measured gap by 0.5 eV on average, and was usually too wide.", "The remaining notes are on the crystal's structure and ground state.", "Without spin–orbit coupling, the gap in r²SCAN+rVV10 of a compound of Pb, Bi or Po can be far wider than the real one, as it is in PbTe and Bi₂Te₃.", "With spin–orbit coupling a gap in r²SCAN+rVV10 is usually too narrow, so it needn't be nearer the real one than the gap without."], "caution": "Some of these results are doubtful; see the notes after them.", "structure": {"cell": {"a": 7.492, "b": 4.43, "c": 7.72, "beta": 110.22}, "sites": [["Ca", "2m", 0.2152, 0, 0.7273], ["Ca", "2n", 0.2202, 0.5, 0.2554], ["Bi", "1a", 0, 0, 0], ["As", "1f", 0, 0.5, 0.5], ["Br", "1e", 0.5, 0.5, 0], ["Br", "1g", 0.5, 0, 0.5]], "relaxed_in": "r²SCAN+rVV10", "starting_structure": "a calculated one from the Alexandria database"}, "values": {"refractive_index_at_long_wavelengths": 2.51, "electronic_permittivity": 6.3, "refractive_index_at_589_nm": 2.9, "refractive_index_at_589_nm_by_polarisation": {"along b": 2.75, "perpendicular to the bc plane": 2.84, "along c": 3.12}, "birefringence_at_long_wavelengths": 0.092, "birefringence_at_589_nm": 0.368, "abbe_number": null, "onset_of_direct_absorption_at_1_per_μm_eV": 1.41, "onset_above_band_gap_eV": 0.14, "onset_of_direct_absorption_at_10_per_μm_eV": 2.39, "direct_absorption_at_589_nm_per_μm": 4.3, "efficiency_of_an_ideal_solar_cell_0.5_μm_thick_by_direct_absorption_percent": 27.4}, "ground_state": {"method": "r²SCAN+rVV10", "program": "dft", "energy_above_hull_meV_per_atom": 73, "magnetic_order": "none"}, "notes_on_the_results": {"notes": ["Every transition is moved up by 0.23 eV, which makes the least direct gap 1.27 eV, as in HSE06. That is also its band gap.", "The transition across r²SCAN+rVV10's least direct gap, at Γ, is weak: its Kane energy 2|p|²/m is 0.75 eV, as a mean over polarisations. The first transition at that point whose mean Kane energy is 1 eV or more lies 0.99 eV higher.", "Some polarisation reaches 1 per μm at 1.29 eV, and at 2.13 eV all of them do, a spread of 0.84 eV. The first polarisation lies along b and the last at 7° from a, 90° apart.", "Up to 8 eV, the mean ε₂, smoothed by 0.1 eV, has peaks of 7.6 at 3.8 eV and 6.5 at 5.2 eV.", "Light of 589 nm lies above the direct gap, so the index there is the real part of a complex one, which we haven't tested and which can change fast with the wavelength. The mean index rises by 0.1743 from 656 to 486 nm, for an Abbe number of 10.9, which doesn't count, since the crystal absorbs at or near those wavelengths.", "Sunlight (AM1.5G) offers 36.7 mA/cm² above the band gap of 1.27 eV, of which a film 500 nm thick on a mirror, with no reflection at its front, absorbs 30.7. With only the radiative loss of a perfect absorber with that gap, a film's efficiency would be 27.4%.", "Spin–orbit coupling, which is left out, narrows the least direct gap by 0.30 eV, and may move the onsets by as much. The absorption at 589 nm could then be much stronger. A solar cell's efficiency could be far from this one."]}, "run_times": {"this_property": ["HSE06 single point with band energies (8 atoms, 54 k-points, bands at 6 k-points): 26 s on 16 vCPUs (Intel Xeon).", "r²SCAN+rVV10 single point with independent-particle optics (8 atoms, 80 k-points, 105 bands, k·p interpolation between the k-points): 78 s on 4 vCPUs (Intel Xeon).", "r²SCAN+rVV10 single point with independent-particle optics (8 atoms, 80 k-points, 1 k-point for the optics, 34 empty bands): 38 s on 4 vCPUs (Intel Xeon).", "Together these used 15 vCPU-minutes."]}}